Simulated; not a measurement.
{"formula": "SrV4O9", "space_group": "P4/n", "property": "a calculation that gave no result", "of": {"calculation": "a search for hops in a learned potential", "settings": {"ion": "O", "by": "vacancy"}}, "method": {"name": "a search for hops in a learned potential, for the crystal as relaxed in r²SCAN+U (U = 1 eV on V)", "program": "UPET 0.3.1, and the DFT code"}, "notes": ["The remaining notes are on the crystal's structure and ground state.", "r²SCAN+U can choose the wrong magnetic order, or give one to a crystal that really has none.", "A U can give moments to a compound with one d electron that really has none, as it does the metal SrVO₃, and VO₂, whose ions really pair."], "caution": "The crystal's structure or ground state is in some doubt; see the notes after the results.", "structure": {"origin_choice": 2, "cell": {"a": 8.352, "c": 5.331}, "sites": [["Sr", "2c", 0.25, 0.25, 0.3546], ["V", "8g", 0.0373, 0.6589, 0.1205], ["O", "2a", 0.25, 0.75, 0], ["O", "8g", 0.0065, 0.6739, 0.4171], ["O", "8g", 0.0421, 0.1426, 0.0314]], "relaxed_in": "r²SCAN+U (U = 1 eV on V)", "starting_structure": "a measured one from the Crystallography Open Database"}, "ground_state": {"method": "r²SCAN+U", "program": "dft", "energy_above_hull_meV_per_atom": 17, "magnetic_order": "antiferromagnetic", "kind_of_order_is_decided_in_this_method": false}, "notes_on_the_results": {"notes": ["No barrier is given for O by vacancies, since the search in the learned potential failed to reach the saddle of a hop that may decide the barrier. So DFT had no sound path to calculate. The search ran in the learned potential PET-OMat, in a supercell of 56 atoms that repeats every 9.9 Å, with the crystal's lattice held. The vacancy and its saddles were then relaxed again in a cell of 224 atoms (15.9 Å), whose energies are given. The potential has no notion of charge. The vacancy is split, with one O between two empty sites, O2 and O2, that lie 3.16 Å apart (that O has 2 V at 1.92 Å and 1 Sr at 2.42 Å). It is 0.24 eV higher at O2 (1 atom of V has moved 1.5 Å), 2.13 eV higher at O3 and 2.45 eV higher at O1. Energies are counted from the vacancy's lowest form. The vacancy's lowest hops are one from the split form on O2/O2 to O2, of 1.59 Å, with its saddle at 0.55 eV; one from the split form on O2/O2 to the split form on O2/O2, in which 2 atoms move, but not in step, by 1.78 and 1.59 Å, at 0.55 eV; one from the split form on O2/O2 to O2, of 1.78 Å, at 0.57 eV; one from the split form on O2/O2 to the split form on O2/O2, in which 3 atoms move, but not in step, by 3.04, 1.78 and 1.59 Å, at 0.59 eV (0.89 in the smaller cell); one from the split form on O2/O2 to the split form on O2/O2, in which 3 atoms move, but not in step, by 3.04, 1.59 and 1.59 Å, at 0.60 eV (0.89 in the smaller cell). Of 45 candidate hops, 23 were followed to a saddle. As the potential relaxes them, without DFT, the hops that it followed to a saddle cross the crystal in the ab plane at 0.59 eV, which fails a check and may be far off. That figure doesn't count as a value. Halfway along, and roughly relaxed by the potential in the smaller cell, one hop whose saddle wasn't reached lies at 0.62 eV. The search broke down there, so that is no result. Its band had its highest image at 0.79 eV when given up, which is no result either. Every barrier, place, length and energy here, but the perfect crystal's, comes from structures that the learned potential relaxed and DFT didn't. Fixed settings of the search for hops, unless a run says otherwise: BFGS relaxes the defect's forms to 0.015 eV/Å or for 150 steps, whichever comes first. Each hop is first relaxed halfway along, in up to 5 of the roomiest ways past the atoms in between. Only hops that may bear on a barrier, and a few more, get a band, by one of those ways. Another way gets one only if its middle lies below that band's top, so a lower way can be missed. A band starts with 5 to 9 images between its ends, and has springs of 1 eV/Å² and the improved tangent. FIRE moves it to 0.3 eV/Å or for 25 steps, and then, with its top image climbing and looser limits for the others, to 0.04 eV/Å or for 80 steps. A band that passes a resting place is split there. A top image that hasn't settled is then moved on its own, by BFGS. A hop is given up if its ends relax to other places, if over 0.12 eV/Å is left on its top image, or if an atom jumps over 2.2 Å between images. In a larger cell BFGS relaxes each form and saddle to 0.01 eV/Å or for 110 steps, with a saddle kept from moving along its band. Any band still running 120 minutes into the search is stopped, and so is any relaxation at 180 minutes. Within one search, any second potential only recalculates the energies, with no atom moved, and its figures aren't given here.", "The remaining notes are on the crystal's structure and ground state.", "The magnetic order is undecided, since the lowest states are too close to rank with confidence."]}, "run_times": {"this_calculation": ["The learned potential PET-OMat, relaxations and nudged elastic bands for a vacancy's hops, then single points of the smaller cell in MACE-MPA-0 (55 atoms, at least 23 paths, minima and saddles relaxed again with 223 atoms): 90 min on 16 vCPUs (AMD EPYC)."]}}